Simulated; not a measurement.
{"formula": "Ba2OsH6", "space_group": "Fm-3m", "property": "band gap under pressure", "method": {"name": "r²SCAN, from cells of slightly less and more volume with the shape and atoms relaxed, at 0 K", "program": "dft", "known_error": "In our tests of r²SCAN on nine mostly stiff crystals without moments, the gap's dE/d ln V was on average 1.0 eV from the measured one and its dE/dP 7 meV per GPa, though a soft crystal's error per GPa can be many times that."}, "notes": ["The slopes leave out spin–orbit coupling, which can change them.", "The remaining notes are on the crystal's structure and ground state.", "The gap in r²SCAN is typically 20 to 30% too narrow, by our tests.", "With spin–orbit coupling a gap in r²SCAN is usually too narrow, so it needn't be nearer the real one than the gap without."], "caution": "Some of these results are doubtful; see the notes after them.", "values": {"gap_slope_with_pressure_meV_per_GPa": 17.1, "gap_slope_with_log_volume_eV": -0.79, "least_direct_gap_slope_with_log_volume_eV": -1.59, "hydrostatic_bulk_modulus_GPa": 46.1}, "structure": {"cell": {"a": 8.056}, "sites": [["Ba", "8c", 0.25, 0.25, 0.25], ["Os", "4a", 0, 0, 0], ["H", "24e", 0.215, 0, 0]], "relaxed_in": "r²SCAN", "starting_structure": "a calculated one from the Materials Project"}, "ground_state": {"method": "r²SCAN", "program": "dft", "energy_above_hull_meV_per_atom": 0, "band_gap_eV": 2.25, "band_gap_with_spin_orbit_eV": 2.01, "magnetic_order": "none"}, "notes_on_the_results": {"notes": ["With 2% less and more volume (steps of 0.02 in ln V), and the shape and atoms relaxed, the pressure changes by +0.96 and −0.89 GPa, which is a bulk modulus of 46.1 GPa.", "The r²SCAN gap changes by +15 meV when squeezed and by −16 meV when stretched, so dE/d ln V is −0.79 eV and dE/dP is 17.1 meV per GPa.", "The least direct gap changes by +32 meV when squeezed and by −32 meV when stretched, so its dE/d ln V is −1.59 eV and its dE/dP is 34.4 meV per GPa.", "A slope of under 1 eV in the volume is within the method's error, so even its sign is unsure."]}, "run_times": {"this_property": ["r²SCAN relaxation in a fixed cell, 3 runs (9 atoms, 7×7×7 k-mesh): from 6 s (1 step) to 15 s (3 steps) on 4 vCPUs (AMD EPYC), summing to 29 s.", "r²SCAN single point with band energies, 3 runs (9 atoms, 4×4×4 k-mesh, bands at 23 k-points): 6 to 9 s each on 4 vCPUs (AMD EPYC), summing to 23 s.", "Together these used 3.5 vCPU-minutes."]}}